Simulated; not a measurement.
{"formula": "BaGaSbO5", "space_group": "C2/c", "property": "orbital make-up of the electronic states", "method": {"name": "r²SCAN, with Löwdin's projections of the states", "program": "our DFT code", "known_error": "In our tests on 61 crystals, our DFT code and VASP agreed within 0.05 eV on a centre and 1 point on a share nine times in ten, but another choice of orbitals often changes a share by 10 to 60% of itself, and typically moves a centre by 0.1 eV, or by 0.3 for an early metal's d and 0.7 for a metal's p."}, "notes": ["Our DFT code projects the states on free atoms' orbitals, made orthogonal by Löwdin's method, and our own script averages over energy, so counts and shares are approximate.", "A shell's centre is the mean energy of the middle 80% of its filled states, over all its element's atoms, and its marks are the means around their 10% and 90% points. Its count includes its share of the bonds, so a formally empty shell has one too.", "What a shell has below the lowest energy that is counted, as in the 2s bands of N, O and F, is left out, so its count can be short.", "Energies are from the valence-band top, and states are counted down to −12 eV, or −17 for Ba 5p, Ga 4s and Sb 5s. A shell may have gaps between its marks, so its centre is a mean and needn't be a level. Weight in a distant band can pull a mark far out, and the centre too.", "The shares of the highest filled and the lowest empty state are means over any states that are degenerate with them. Those within 0.3 eV can differ, since a flatter band nearby can outweigh that state.", "The rest of the states lies in shells that aren't named, such as most elements' outer s, or in no orbital, as between the atoms. At the lowest empty state it is so large that the named shells are a poor description. Most metals' empty p shells aren't projected on, so their neighbours' counts and shares take in part of that weight.", "The empty d shell of Ba is projected on for the shares, and not for the counts.", "The d shell of Ba is wide enough to take in part of the neighbours' states, so its weight in the filled states can be too high.", "These states are calculated without spin–orbit coupling, which would split Ba 5p and Sb 5p.", "The remaining notes are on the crystal's structure and ground state.", "The gap in r²SCAN is typically 20 to 30% too narrow, by our tests."], "values": {"filled_shells": {"Ba 5p": {"electrons_per_atom": 5.9, "centre_eV": -9.65, "lower_mark_eV": -9.8, "upper_mark_eV": -7.7}, "Ga 4s": {"electrons_per_atom": 0.5, "centre_eV": -5.47, "lower_mark_eV": -7.8, "upper_mark_eV": -3.2}, "Ga 4p": {"electrons_per_atom": 0.8, "centre_eV": -3.12, "lower_mark_eV": -6.2, "upper_mark_eV": -1.5}, "Sb 5s": {"electrons_per_atom": 0.7, "centre_eV": -7.98, "lower_mark_eV": -9.4, "upper_mark_eV": -5.2}, "Sb 5p": {"electrons_per_atom": 1.1, "centre_eV": -4.48, "lower_mark_eV": -6.5, "upper_mark_eV": -2.6}, "O 2p": {"electrons_per_atom": 5.1, "centre_eV": -1.9, "lower_mark_eV": -5.5, "upper_mark_eV": -0.4}}, "shares_within_0.3_eV_of_the_valence_band_top_percent": {"O 2p": 95, "Ba 5d": 1, "the rest": 4}, "shares_within_0.3_eV_of_the_conduction_band_bottom_percent": {"Sb 5s": 25, "O 2p": 22, "Ga 4s": 13, "Ga 4p": 1, "Ba 5d": 1, "the rest": 38}, "shares_of_the_highest_filled_state_percent": {"O 2p": 97, "Ba 5d": 1, "the rest": 2}, "shares_of_the_lowest_empty_state_percent": {"Sb 5s": 24, "O 2p": 19, "Ga 4s": 13, "Ga 4p": 1, "Ba 5d": 1, "the rest": 42}}, "structure": {"cell": {"a": 7.058, "b": 9.5, "c": 7.449, "beta": 113.94}, "sites": [["Ba", "4e", 0, 0.3373, 0.25], ["Ga", "4e", 0, 0.6938, 0.25], ["Sb", "4a", 0, 0, 0], ["O", "4e", 0, 0.0626, 0.25], ["O", "8f", 0.0929, 0.1941, 0.5986], ["O", "8f", 0.2048, 0.4294, 0.9131]], "relaxed_in": "r²SCAN", "starting_structure": "a calculated one from the Alexandria database"}, "ground_state": {"method": "r²SCAN", "program": "our DFT code", "energy_above_hull_meV_per_atom": 37, "magnetic_order": "none"}, "notes_on_the_results": {"notes": ["The highest energy at which Ba 5p holds most of the states is −9.49 eV, and the next band begins 0.50 eV above that."]}, "run_times": {"this_property": ["Our DFT code, r²SCAN single point with density of states, 2 runs (16 atoms, 100 k-points, 968-point k-mesh for the density of states): 34 to 35 s each on 16 vCPUs (AMD EPYC).", "Of these, the runs added for the analysis of the shells (methods run: r²SCAN) used 9.1 vCPU-minutes.", "Of these, the runs added for the analysis of the band edges (methods run: r²SCAN) used 9.3 vCPU-minutes.", "A calculation may also rest on runs that weren't added for it."]}}